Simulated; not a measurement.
{"step": "AlH3I* → AlH2I* + H*", "face": "Cu(111)", "about": "Part of a network of reactions for the thermal atomic layer deposition of Cu on itself. The slab was cut from the crystal at rev-vdW-DF2's lattice (a = 3.608 Å), and is 6.2 Å thick, with its lowest 50% of atoms held. In rev-vdW-DF2's tests of this slab with Cl, CO and an adatom, a finer k-mesh than the energies' moved an energy of adsorption by up to 0.02 eV (1.4%), a wider cell (where the site was the same) by 0.03 eV (2.2%), and more held layers by 0.04 eV (3.0%), where the percentages are of those energies' mean size.", "method": "Plane-wave PAW DFT in our DFT code. rev-vdW-DF2 made the structures and vibrations, from starts that learned potentials proposed, and r²SCAN+rVV10, optB88-vdW and RPBE are single points on those structures. optB88-vdW is close kin to rev-vdW-DF2, so their agreement shows little, and RPBE has no dispersion, so it binds large fragments too weakly. A star marks what is adsorbed. Each fragment is alone in its cell on a clean face, where a film that grows is crowded and rough. Energies are electronic, with no zero-point energy unless they say so. The slab is Cu64, with its lowest 32 atoms held, in a cell of 0.90 nm² by 22.5 Å, with a dipole correction. Its k-mesh is 2×2 shifted for structures and 4×4 shifted for energies, which are extrapolated from a Gaussian smearing of 0.2 eV. Each energy had a search for lower electronic states. rev-vdW-DF2's also tested for a magnet, and the other methods have spin only where it found one. Wavenumbers are with the slab held still, so by the reduced mass the stretch of a bond to one of its atoms is too low, by up to about half where that atom is much the lighter. Reactants and products are each at their lowest found, and apart, from runs that aren't among those timed here. Atoms count as bonded within 1.22 times the sum of their covalent radii plus 0.1 Å, and hollows of different stacking aren't told apart.", "search": "The learned potential PET-MAD began 18 scans and 40 guesses with the bonds half made, and refined the lowest, which it also tried at 24 other places. Another learned potential climbed from 32 copies of the lowest tops. A second search began from a low pose of AlH3I* that DFT had relaxed, and DFT also tried pulling that apart. DFT tried 3 of the lowest paths, and a lower one may exist. Moves between sites and conformers are taken to be faster than the step. One calculator jumped between all these structures, which is the likely cause of any warning on its trajectory's energy.", "known_errors": ["Against 15 barriers of small molecules on Ru, Rh, Ir and NiAl, derived from measurements (three are those of functionals that match molecular beams, one of them RPBE), the mean absolute error was 0.41 eV (46% of the mean size) in rev-vdW-DF2, 0.50 (55%) in r²SCAN+rVV10, 0.35 (39%) in optB88-vdW and 0.16 (18%) in RPBE. On average rev-vdW-DF2 put the 7 from the gas 0.56 eV (77%) too low, the 5 splittings on the surface 0.29 eV (31%) too low and the 3 recombinations 0.28 eV (22%) too high. In rev-vdW-DF2, 29 differences between them of over 0.2 eV (0.87 on average) were 58% off, and 86% had the right sign. So rev-vdW-DF2 missed our pass mark (0.2 eV and 25%, with differences under 50% off and 85% right in sign). RPBE met it. Trends between faces are barely tested. No measured case had a halogen, a precursor or a large ligand, or was on Mo or a silicide.", "In all 26 whole reactions that were checked against tabulated enthalpies (of metal halides, carbonyls and RuO₄), all four methods put the way from the gaseous precursor to the film too far uphill, by a mean 1.6 to 1.9 eV a molecule (47% to 57% of the mean size). Their spread doesn't show this error, and how it's shared among the steps is unknown.", "A random 162 steps were searched again on PET-MAD alone, about three times as hard and from another seed. In rev-vdW-DF2 its top was over 0.1 eV lower (about 14% of a typical barrier) in 24, and that much higher in 11. Only 10 of the lower ones were converged saddles that lead to the products, and those were at most 0.5 eV lower.", "As a test of the program alone, VASP made r²SCAN+rVV10 single points on the same structures for 1099 steps of smaller fragments without spin. Its barriers differed from our DFT code's by a mean 0.004 eV (0.6% of their mean size), and by at most 0.03."], "outcome": "The top is a saddle that was converged on DFT's forces, with a negative curvature along its mode. DFT relaxations from its two sides gave the structures before and after it. Those could stop at 0.05 eV/Å, so either may be a shelf and no true minimum. The saddle's mode hardly changes the reacting Al–H distance, so it's mainly another motion, such as a turn, a slide or an approach to the slab.", "top_above_the_reactants_eV": {"rev-vdW-DF2": 0.04, "r²SCAN+rVV10": 0.04, "optB88-vdW": 0.02, "RPBE": 0.03, "range": "0.02 eV, of values near zero (0.02 eV without RPBE)"}, "reaction_energy_eV": {"rev-vdW-DF2": -0.23, "r²SCAN+rVV10": -0.25, "optB88-vdW": -0.24, "RPBE": -0.23, "range": "0.02 eV, 8% of their mean size (0.02 eV without RPBE)", "signs": "agree"}, "rates": {"about": "By transition-state theory, at kT/h over the highest in free energy of the top and the two sides, with no tunnelling, diffusion or count of equivalent paths. Where two fragments meet, a constant is per site, and is to be multiplied by both coverages. The adsorbate's atoms vibrate harmonically on a rigid slab, with imaginary modes and those under 50 cm⁻¹ raised to that, which understates the entropy of what is loosely bound.", "°C": [200, 300, 400], "forward": {"rev-vdW-DF2_zero_point_change_to_the_top_eV": -0.01, "rev-vdW-DF2_prefactor_over_the_top_at_300_°C_per_s": "2.6e+12", "log10_rate_constant_per_s": {"rev-vdW-DF2": [12.2, 12.2, 12.3], "r²SCAN+rVV10": [12.1, 12.2, 12.2], "optB88-vdW": [12.3, 12.3, 12.4], "RPBE": [12.2, 12.3, 12.3], "range": [0.2, 0.1, 0.2], "range_without_RPBE": [0.2, 0.1, 0.2]}}, "backward": {"rev-vdW-DF2_zero_point_change_to_the_top_eV": -0.04, "rev-vdW-DF2_prefactor_over_the_top_at_300_°C_per_s": "3.3e+12", "log10_rate_constant_per_s": {"rev-vdW-DF2": [10.1, 10.5, 10.9], "r²SCAN+rVV10": [9.7, 10.3, 10.6], "optB88-vdW": [10.1, 10.6, 10.9], "RPBE": [10.2, 10.6, 10.9], "range": [0.5, 0.3, 0.3], "range_without_RPBE": [0.4, 0.3, 0.3]}}}, "in_rev-vdW-DF2": {"apart": {"AlH3I*": "Al to 3 Cu; H to 1 Cu; H to 3 Cu; I to 3 Cu", "AlH2I*": "Al to 3 Cu; H to 1 Cu; I to 3 Cu", "H*": "H to 3 Cu"}, "along_the_path": {"before": {"eV_against_the_top_on_the_structures_mesh": -0.03, "parting_Al1–H4_Å": 2.01, "bonded": "Al to 3 Cu; H to 1 Cu; H to 3 Cu; I to 3 Cu"}, "top": {"eV_against_the_top_on_the_structures_mesh": 0.0, "parting_Al1–H4_Å": 2.02, "bonded": "Al to 3 Cu; H to 1 Cu; H to 2 Cu; I to 2 Cu"}, "after": {"eV_against_the_top_on_the_structures_mesh": -0.14, "parting_Al1–H4_Å": 2.95, "bonded": "Al to 3 Cu; H to 1 Cu; H to 3 Cu; I to 2 Cu"}}, "at_the_top": {"bonds_to_the_slab_Å": {"Al1–Cu(s)": [2.46, 2.5, 2.71], "H3–Cu(s)": [1.63], "H4–Cu(s)": [1.65, 1.84], "I5–Cu(s)": [2.78, 2.84]}, "own_bonds_Å": {"Al1–H2": 1.58, "Al1–H3": 1.76, "Al1–H4": 2.02, "Al1–I5": 2.78}, "bader_charge_e": -0.03, "bader_charges_e": {"Al1": 2.03, "H2": -0.67, "H3": -0.53, "H4": -0.4, "I5": -0.45}, "work_function_eV": {"clean": 5.02, "with_it": 4.88}, "d_band_centre_of_the_bonded_atoms_when_clean_eV": -2.44, "largest_move_of_a_slab_atom_Å": 0.08, "wavenumbers_cm-1": "6i 41 68 138 180 189 294 371 415 485 615 1099 1242 1343 1897", "structure_Å": "Al1 0.00 0.00 2.07; H2 0.21 0.66 3.50; H3 1.32 -1.09 1.66; H4 -1.37 1.21 1.21; I5 -1.84 -2.03 2.50; Cu(s) 1.12 -0.86 0.06; Cu(s) -0.24 1.41 0.03; Cu(s) -1.53 -0.85 0.00; Cu(s) -2.78 1.39 0.04; Cu(s) -2.79 -3.07 0.03"}}, "run_times": ["a search for a fragment's poses with the learned potential PET-MAD (69 atoms): 166 s on 16 vCPUs (AMD EPYC).", "a search for a step's saddles with the learned potential PET-MAD, 2 runs (69 atoms): 737 to 818 s each on 16 vCPUs (AMD EPYC).", "rev-vdW-DF2 search for a saddle and its ends in our DFT code, with the learned potential PET-MAD choosing the steps, 4 runs (69 atoms): 388 to 1,308 s each on 16 vCPUs (Intel Xeon).", "rev-vdW-DF2 relaxation of a slab in our DFT code (64 atoms): 33 s on 16 vCPUs (AMD EPYC).", "rev-vdW-DF2 single point on a slab in our DFT code, with a search for lower electronic states, 3 runs (64 to 69 atoms): 61 to 614 s each on 16 vCPUs (AMD EPYC, Intel Xeon).", "r²SCAN+rVV10 single point on a slab in our DFT code, with a search for lower electronic states, 2 runs (64 to 69 atoms): 156 to 367 s each on 16 vCPUs (AMD EPYC).", "optB88-vdW single point on a slab in our DFT code, with a search for lower electronic states, 2 runs (64 to 69 atoms): 51 to 114 s each on 16 vCPUs (AMD EPYC, Intel Xeon).", "RPBE single point on a slab in our DFT code, with a search for lower electronic states, 2 runs (64 to 69 atoms): 42 to 64 s each on 16 vCPUs (AMD EPYC).", "searches for saddles and their ends with a learned potential, and not DFT (69 atoms): 28 s on one shared H100.", "rev-vdW-DF2 force constants of an adsorbate by finite differences in our DFT code (69 atoms): 436 s on 16 vCPUs (AMD EPYC)."]}